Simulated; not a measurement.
{"formula": "La4Al2S", "space_group": "C2/m", "property": "Bader charges", "method": {"name": "r²SCAN, with Bader's analysis of the density", "program": "our DFT code", "known_error": "In our tests on over 100 crystals, our DFT code's and VASP's mean charges of an element differed by 0.01 e in the median, and by about 0.3 e at most, in perchlorates, where our DFT code's match a calculation with all the electrons."}, "notes": ["A Bader charge is not an oxidation state: in a salt it's usually smaller, and in an alloy it also counts how the atoms share the space.", "Our own script averages the atoms' charges, and gives any maximum of the density on a bond between two like atoms of a non-metal or metalloid to those atoms.", "Electrons between the atoms, as in an electride, count as an atom's unless the density has a maximum there.", "The remaining notes are on the crystal's structure and ground state.", "r²SCAN can give a metal moments that are too large, or that the real one lacks, and can choose the wrong order."], "caution": "The crystal's structure or ground state is in some doubt; see the notes after the results.", "values": {"mean_charges_e": {"La": 1.12, "Al": -1.46, "S": -1.55}, "mean_basin_volumes_Å3": {"La": 29.1, "Al": 35.5, "S": 27.4}}, "structure": {"cell": {"a": 13.039, "b": 4.425, "c": 9.062, "beta": 124.85}, "sites": [["La", "4i", 0.0939, 0, 0.3794], ["La", "4i", 0.3283, 0, 0.9158], ["Al", "4i", 0.3919, 0, 0.3374], ["S", "2a", 0, 0, 0]], "relaxed_in": "r²SCAN", "starting_structure": "a calculated one from the Alexandria database"}, "ground_state": {"method": "r²SCAN", "program": "our DFT code", "energy_above_hull_meV_per_atom": 89, "magnetic_order": "ferromagnetic", "kind_of_order_is_decided_in_this_method": false}, "notes_on_the_results": {"notes": ["The remaining notes are on the crystal's structure and ground state.", "The magnetic order is undecided, since a rougher run with opposed spins, which are slight within the atomic spheres, ended near or below parallel spins and wasn't followed up."]}, "run_times": {"this_property": ["Our DFT code, r²SCAN single point with Bader charges, 2 runs (7 atoms, 450 k-points, spin-polarised): 55 to 77 s each on 16 vCPUs (Intel Xeon)."]}}